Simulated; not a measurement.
{"formula": "C15H14INO", "space_group": "P2_1", "property": "electric field gradients and quadrupole couplings", "method": {"name": "r²SCAN+rVV10", "program": "dft", "known_error": "In our tests on 74 crystals, 83 quadrupole couplings of various elements lay typically 10% from the measured ones, and within 25% four times in five, though small ones can be far off."}, "notes": ["The gradients are for atoms at rest. Vzz is the tensor's principal value of largest size. A coupling is the size of eQVzz/h, for the isotope's tabulated quadrupole moment Q (Stone, IAEA, INDC(NDS)-0833, 2021). A site's number counts its element's sites in the structure's order.", "Spin–orbit coupling is left out, which can move the gradients at and beside I. In our tests it moved some heavy elements' by next to nothing, and Bi's in Bi₂Se₃ by over half.", "Our tests had no ²H, and no ¹⁴N in a molecule. Where water or a CH₃, NH₃ or NH₄ group turns, a measured coupling is an average, and can be far smaller.", "The remaining notes are on the crystal's structure and ground state.", "In a crystal of molecules, the gap in r²SCAN+rVV10 was typically 35 to 45% narrower than by G₀W₀ in our tests."], "caution": "Some of these results are doubtful; see the notes after them.", "values": {"sites": {"C1": {"Vzz_1e21_V_per_m2": 0.82, "asymmetry": 0.47}, "C2": {"Vzz_1e21_V_per_m2": -3.16, "asymmetry": 0.32}, "C3": {"Vzz_1e21_V_per_m2": 1.46, "asymmetry": 0.07}, "C4": {"Vzz_1e21_V_per_m2": 2.0, "asymmetry": 0.33}, "C5": {"Vzz_1e21_V_per_m2": 1.83, "asymmetry": 0.08}, "C6": {"Vzz_1e21_V_per_m2": 2.47, "asymmetry": 0.2}, "C7": {"Vzz_1e21_V_per_m2": 3.23, "asymmetry": 0.07}, "C8": {"Vzz_1e21_V_per_m2": 1.73, "asymmetry": 0.35}, "C9": {"Vzz_1e21_V_per_m2": 2.38, "asymmetry": 0.21}, "C10": {"Vzz_1e21_V_per_m2": 4.27, "asymmetry": 0.05}, "C11": {"Vzz_1e21_V_per_m2": -2.65, "asymmetry": 0.22}, "C12": {"Vzz_1e21_V_per_m2": -2.5, "asymmetry": 0.16}, "C13": {"Vzz_1e21_V_per_m2": 2.63, "asymmetry": 0.97}, "C14": {"Vzz_1e21_V_per_m2": 2.3, "asymmetry": 0.1}, "C15": {"Vzz_1e21_V_per_m2": 1.56, "asymmetry": 0.36}, "H1": {"Vzz_1e21_V_per_m2": 2.89, "asymmetry": 0.09, "isotope": "2H", "quadrupole_coupling_size_MHz": 0.2, "highest_NQR_line_MHz": 0.154}, "H2": {"Vzz_1e21_V_per_m2": 2.92, "asymmetry": 0.06, "isotope": "2H", "quadrupole_coupling_size_MHz": 0.202, "highest_NQR_line_MHz": 0.155}, "H3": {"Vzz_1e21_V_per_m2": 2.8, "asymmetry": 0.03, "isotope": "2H", "quadrupole_coupling_size_MHz": 0.193, "highest_NQR_line_MHz": 0.147}, "H4": {"Vzz_1e21_V_per_m2": 2.75, "asymmetry": 0.03, "isotope": "2H", "quadrupole_coupling_size_MHz": 0.19, "highest_NQR_line_MHz": 0.144}, "H5": {"Vzz_1e21_V_per_m2": 2.84, "asymmetry": 0.09, "isotope": "2H", "quadrupole_coupling_size_MHz": 0.196, "highest_NQR_line_MHz": 0.152}, "H6": {"Vzz_1e21_V_per_m2": 2.74, "asymmetry": 0.08, "isotope": "2H", "quadrupole_coupling_size_MHz": 0.19, "highest_NQR_line_MHz": 0.146}, "H7": {"Vzz_1e21_V_per_m2": 2.78, "asymmetry": 0.05, "isotope": "2H", "quadrupole_coupling_size_MHz": 0.192, "highest_NQR_line_MHz": 0.147}, "H8": {"Vzz_1e21_V_per_m2": 2.77, "asymmetry": 0.07, "isotope": "2H", "quadrupole_coupling_size_MHz": 0.191, "highest_NQR_line_MHz": 0.147}, "H9": {"Vzz_1e21_V_per_m2": 2.66, "asymmetry": 0.09, "isotope": "2H", "quadrupole_coupling_size_MHz": 0.184, "highest_NQR_line_MHz": 0.142}, "H10": {"Vzz_1e21_V_per_m2": 2.9, "asymmetry": 0.07, "isotope": "2H", "quadrupole_coupling_size_MHz": 0.201, "highest_NQR_line_MHz": 0.154}, "H11": {"Vzz_1e21_V_per_m2": 2.74, "asymmetry": 0.06, "isotope": "2H", "quadrupole_coupling_size_MHz": 0.189, "highest_NQR_line_MHz": 0.145}, "H12": {"Vzz_1e21_V_per_m2": 2.7, "asymmetry": 0.08, "isotope": "2H", "quadrupole_coupling_size_MHz": 0.187, "highest_NQR_line_MHz": 0.144}, "H13": {"Vzz_1e21_V_per_m2": 2.88, "asymmetry": 0.07, "isotope": "2H", "quadrupole_coupling_size_MHz": 0.199, "highest_NQR_line_MHz": 0.153}, "H14": {"Vzz_1e21_V_per_m2": 2.78, "asymmetry": 0.1, "isotope": "2H", "quadrupole_coupling_size_MHz": 0.192, "highest_NQR_line_MHz": 0.149}, "O": {"Vzz_1e21_V_per_m2": 17.5, "asymmetry": 0.73, "isotope": "17O", "quadrupole_coupling_size_MHz": 10.8, "highest_NQR_line_MHz": 3.0}, "N": {"Vzz_1e21_V_per_m2": -8.42, "asymmetry": 0.05, "isotope": "14N", "quadrupole_coupling_size_MHz": 4.16, "highest_NQR_line_MHz": 3.17}, "I": {"Vzz_1e21_V_per_m2": 107, "asymmetry": 0.09, "Vzz_axis": "towards a neighbouring C", "isotope": "127I", "quadrupole_coupling_size_MHz": 1785, "highest_NQR_line_MHz": 535}}}, "structure": {"cell": {"a": 6.088, "b": 11.361, "c": 9.257, "beta": 101.96}, "sites": [["C", "2a", 0.0111, 0, 0.0385], ["C", "2a", 0.0319, 0.6773, 0.6214], ["C", "2a", 0.0628, 0.1104, 0.5014], ["C", "2a", 0.0852, 0.2726, 0.3331], ["C", "2a", 0.18, 0.627, 0.1697], ["C", "2a", 0.1896, 0.5302, 0.0788], ["C", "2a", 0.2371, 0.8397, 0.3871], ["C", "2a", 0.278, 0.1412, 0.579], ["C", "2a", 0.2959, 0.3049, 0.4101], ["C", "2a", 0.3614, 0.5599, 0.6725], ["C", "2a", 0.367, 0.6563, 0.278], ["C", "2a", 0.3923, 0.238, 0.5328], ["C", "2a", 0.3911, 0.465, 0.0998], ["C", "2a", 0.4207, 0.9935, 0.7936], ["C", "2a", 0.4314, 0.0898, 0.7019], ["H", "2a", 0.0256, 0.5366, 0.4628], ["H", "2a", 0.007, 0.3192, 0.2335], ["H", "2a", 0.0275, 0.5089, 0.8518], ["H", "2a", 0.0657, 0.9091, 0.0287], ["H", "2a", 0.0272, 0.6788, 0.1537], ["H", "2a", 0.0661, 0.8094, 0.3442], ["H", "2a", 0.151, 0.0585, 0.0324], ["H", "2a", 0.2494, 0.866, 0.5017], ["H", "2a", 0.2729, 0.478, 0.686], ["H", "2a", 0.2697, 0.9406, 0.7799], ["H", "2a", 0.2713, 0.916, 0.3233], ["H", "2a", 0.3915, 0.5641, 0.5602], ["H", "2a", 0.3838, 0.3778, 0.3722], ["H", "2a", 0.521, 0.5622, 0.7515], ["O", "2a", 0.2404, 0.6595, 0.7057], ["N", "2a", 0.3936, 0.7455, 0.3803], ["I", "2a", 0.4143, 0.3142, 0.971]], "relaxed_in": "r²SCAN+rVV10", "starting_structure": "a measured one from the Crystallography Open Database"}, "ground_state": {"method": "r²SCAN+rVV10", "program": "dft", "energy_above_hull_meV_per_atom": 204, "magnetic_order": "none"}, "notes_on_the_results": {"notes": ["Among the atoms of I, Vzz lies along 2 different directions.", "By Löwdin's projections, I's p orbital along the axis of Vzz holds 1.11 electrons, and the two across it 1.94 each on average. These counts move charge from anions to cations, so they compare only between sites with like neighbours, and to about 0.03 electron. In our tests such counts followed large changes of a gradient, but not always those of about 10%.", "Where the asymmetry is near 1, Vzz's sign and axis say little.", "The remaining notes are on the crystal's structure and ground state.", "Its volume ends 7% smaller than in the measured structure from which it began. The calculation leaves out thermal and zero-point expansion."]}, "run_times": {"this_property": ["r²SCAN+rVV10 single point with electric field gradients (64 atoms, 72 k-points): 40 s on 16 vCPUs (Intel Xeon).", "r²SCAN+rVV10 single point (64 atoms, 72 k-points): 33 s on 16 vCPUs (AMD EPYC).", "Together these used 19 vCPU-minutes."]}}